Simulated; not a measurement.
{"formula": "RbMnThS4", "space_group": "P-1", "property": "refractive index and optical absorption", "method": {"name": "r²SCAN+rVV10 by independent particles, moved to HSE06's gap, without excitons, local fields, phonons or spin–orbit coupling", "program": "dft", "known_error": "We have no test on magnets, and in our tests on 54 other crystals with direct gaps over 1.2 eV, it missed the refractive index measured below the gap by 3% on average."}, "notes": ["HSE06 can hold up moments and open a false gap in a compound that is really a metal, as many with one d electron or a mixed valence are.", "The onsets share the error of HSE06's gap. In our tests on 44 magnetic insulators of 3d metals, HSE06 missed the measured gap, mostly an edge of absorption, by 0.7 eV on average, and was usually too wide.", "The remaining notes are on the crystal's structure and ground state.", "Without a U, the gap in r²SCAN+rVV10 of a compound with moments on an open d shell can be several times too narrow.", "r²SCAN+rVV10 can choose the wrong magnetic order, or give one to a crystal that really has none."], "caution": "Some of these results are doubtful; see the notes after them.", "values": {"refractive_index_at_long_wavelengths": 2.56, "electronic_permittivity": 6.53, "refractive_index_at_589_nm": 3.02, "refractive_index_at_589_nm_by_polarisation": {"at 16° from c": 2.41, "at 7° from b": 2.9, "at 9° from a": 3.62}, "birefringence_at_long_wavelengths": 0.429, "birefringence_at_589_nm": 1.217, "abbe_number": null, "onset_of_direct_absorption_at_1_per_μm_eV": 1.23, "onset_above_band_gap_eV": 0.06, "onset_of_direct_absorption_at_10_per_μm_eV": 2.1, "direct_absorption_at_589_nm_per_μm": 10, "efficiency_of_an_ideal_solar_cell_0.5_μm_thick_by_direct_absorption_percent": 29.5}, "structure": {"cell": {"a": 6.268, "b": 6.733, "c": 9.082, "alpha": 71.65, "beta": 89.48, "gamma": 85.54}, "sites": [["Rb", "2i", 0.2491, 0.2397, 0.057], ["Mn", "2i", 0.2373, 0.7201, 0.6819], ["Th", "2i", 0.2776, 0.2488, 0.5583], ["S", "2i", 0.0067, 0.5119, 0.2984], ["S", "2i", 0.2445, 0.9292, 0.8329], ["S", "2i", 0.265, 0.9279, 0.4236], ["S", "2i", 0.4905, 0.5232, 0.2867]], "relaxed_in": "r²SCAN+rVV10", "starting_structure": "a calculated one from the Alexandria database"}, "ground_state": {"method": "r²SCAN+rVV10", "program": "dft", "energy_above_hull_meV_per_atom": 90, "magnetic_order": "antiferromagnetic"}, "notes_on_the_results": {"notes": ["Every transition is moved up by 0.72 eV, which makes the least direct gap 1.20 eV, as in HSE06. The band gap in HSE06 is 1.17 eV, and without phonons nothing is absorbed between the two.", "The transition across r²SCAN+rVV10's least direct gap is forbidden or nearly so: its Kane energy 2|p|²/m is under 0.01 eV. No transition at that point up to 3.0 eV higher has a mean Kane energy of 1 eV.", "Some polarisation reaches 1 per μm at 1.21 eV, and at 1.30 eV all of them do, a spread of 0.09 eV. The first polarisation lies nearly perpendicular to the bc plane and the last at 42° from b, 75° apart.", "Up to 8 eV, the mean ε₂, smoothed by 0.1 eV, has peaks of 1.2 at 1.4 eV, 3.7 at 2.3 eV and 5.8 at 4.8 eV.", "Light of 589 nm lies above the direct gap, so the index there is the real part of a complex one, which we haven't tested and which can change fast with the wavelength. The mean index doesn't rise from 656 nm to 486, where it is 2.85 and 2.48, so it has no Abbe number.", "Sunlight (AM1.5G) offers 41.7 mA/cm² above the band gap of 1.17 eV, of which a film 500 nm thick on a mirror, with no reflection at its front, absorbs 36.9. With only the radiative loss of a perfect absorber with that gap, a film's efficiency would be 29.5%. That is as uncertain as the absorption near the edge.", "The shift exceeds the gap that it corrects, so the strength of the absorption near the edge is uncertain. Where that absorption is strong, the index is uncertain too, even at long wavelengths. In a magnet one shift for all transitions is crude, and those within an ion's own shell, which colour many such crystals, are missing.", "The remaining notes are on the crystal's structure and ground state.", "The crystal's relaxation began in space group P2_1/m with 14 atoms in the primitive cell, and didn't keep that symmetry."]}, "run_times": {"this_property": ["HSE06 single point with band energies (28 atoms, 12 k-points, bands at 9 k-points, spin-polarised): 41 s on 32 vCPUs (AMD EPYC).", "r²SCAN+rVV10 single point with independent-particle optics (28 atoms, 144 k-points, 319 bands, k·p interpolation between the k-points, spin-polarised): 5.0 min on 16 vCPUs (AMD EPYC).", "r²SCAN+rVV10 single point with independent-particle optics (28 atoms, 144 k-points, 1 k-point for the optics, 104 empty bands, spin-polarised): 5.7 min on 16 vCPUs (AMD EPYC).", "Together these used 3.2 vCPU-hours."]}}